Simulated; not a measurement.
{"formula": "NiIrGe2", "space_group": "Pmn2_1", "property": "plasma frequency and Fermi velocity", "method": {"name": "r²SCAN", "program": "The DFT code and BoltzTraP2 26.3.1", "known_error": "In our tests on 28 metals, its plasma frequencies missed the measured ones by 13% in the median and were mostly too high, most of all in the magnets Fe and FeSn, at 1.7 and 2.6 times the measured."}, "notes": ["BoltzTraP2 interpolated the bands from 295 irreducible k-points. The sums over the Fermi surface are at 300 K, without spin–orbit coupling. The plasma frequency is Drude's, unscreened. All electrons are taken to have one mean free path λ, which isn't calculated. Correlations that make electrons heavier are left out."], "structure": {"cell": {"a": 3.586, "b": 5.337, "c": 6.101}, "sites": [["Ni", "2a", 0, 0.2493, 0], ["Ir", "2a", 0, 0.7464, 0.0992], ["Ge", "2a", 0, 0.0535, 0.3877], ["Ge", "2a", 0, 0.5618, 0.7156]], "relaxed_in": "r²SCAN", "starting_structure": "a calculated one from the Open Quantum Materials Database"}, "values": {"plasma_frequency_eV": 3.65, "rms_fermi_velocity_1e5_m_per_s": 6.81, "resistivity_times_mean_free_path_1e-16_ohm_m2": 25.6, "lowest_plasma_frequency_eV": 2.46, "highest_plasma_frequency_eV": 5.03, "resistivity_times_mean_free_path_along_best_axis_1e-16_ohm_m2": 13.8, "resistivity_times_mean_free_path_along_worst_axis_1e-16_ohm_m2": 58.6}, "ground_state": {"method": "r²SCAN", "program": "dft", "energy_above_hull_meV_per_atom": 0, "magnetic_order": "none"}, "notes_on_the_results": {"notes": ["The plasma frequency is 5.03 eV along a, 2.95 along c and 2.46 along b, with a root mean square of 3.65. On their own k-mesh, these sums have 0.16 states per eV and atom at the Fermi level.", "The resistivity times λ is 13.8 × 10⁻¹⁶ Ω m² along a, 36.3 along c and 58.6 along b, with a harmonic mean of 25.6."]}, "run_times": {"this_property": ["r²SCAN single point with band energies (8 atoms, 400 k-points, bands at 125 k-points): 29 s on 4 vCPUs (AMD EPYC).", "r²SCAN single point with band energies, 2 runs (8 atoms, 400 k-points): 17 s (bands at 295 k-points) and 18 s (bands at 320 k-points) on 16 vCPUs (AMD EPYC).", "BoltzTraP2, band interpolation and Boltzmann transport, 2 runs (8 atoms): 5 s (5 bands, 125 irreducible k-points) and 5 s (6 bands, 295 irreducible k-points) on 4 vCPUs (Intel Xeon).", "Together these used 12 vCPU-minutes."]}}